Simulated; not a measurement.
{"formula": "Mn2S3", "space_group": "R-3", "property": "plasma frequency and Fermi velocity", "method": {"name": "r²SCAN", "program": "The DFT code and BoltzTraP2 26.3.1", "known_error": "In our tests on 28 metals, its plasma frequencies missed the measured ones by 13% in the median and were mostly too high, most of all in the magnets Fe and FeSn, at 1.7 and 2.6 times the measured."}, "notes": ["BoltzTraP2 interpolated the bands from 793 irreducible k-points. The sums over the Fermi surface are at 300 K, without spin–orbit coupling, averaged over magnetic domains. The plasma frequency is Drude's, unscreened. All electrons are taken to have one mean free path λ, which isn't calculated. Correlations that make electrons heavier are left out.", "These are the figures of the magnetic order that is given, and can change much with that order.", "The remaining notes are on the crystal's structure and ground state.", "Without a U, r²SCAN can turn an insulating sulfide or selenide with moments into a metal, as r²SCAN did GaV₄S₈ in our tests, though most such metals had no gap in HSE06 either.", "r²SCAN can give a metal moments that are too large, or that the real one lacks, and can choose the wrong order.", "r²SCAN's large moments on Mn made several metals' volumes over 5% too large in our tests."], "caution": "Some of these results are doubtful; see the notes after them.", "structure": {"cell": {"a": 6.017, "c": 17.621}, "sites": [["Mn", "3a", 0, 0, 0], ["Mn", "3b", 0, 0, 0.5], ["Mn", "6c", 0, 0, 0.1708], ["S", "18f", 0.0167, 0.3432, 0.7573]], "relaxed_in": "r²SCAN", "starting_structure": "a calculated one from the Alexandria database"}, "values": {"plasma_frequency_eV": 1.33, "rms_fermi_velocity_1e5_m_per_s": 2.08, "resistivity_times_mean_free_path_1e-16_ohm_m2": 62.8, "lowest_plasma_frequency_eV": 1.17, "highest_plasma_frequency_eV": 1.41, "resistivity_times_mean_free_path_along_best_axis_1e-16_ohm_m2": 56.8, "resistivity_times_mean_free_path_along_worst_axis_1e-16_ohm_m2": 79.6}, "ground_state": {"method": "r²SCAN", "program": "dft", "energy_above_hull_meV_per_atom": 39, "magnetic_order": "antiferromagnetic"}, "notes_on_the_results": {"notes": ["The plasma frequency is 1.41 eV in the ab plane and 1.17 along c, with a root mean square of 1.33. On their own k-mesh, these sums have 0.29 states per eV and atom at the Fermi level.", "The resistivity times λ is 56.8 × 10⁻¹⁶ Ω m² in the ab plane and 79.6 along c, with a harmonic mean of 62.8.", "In this method it has few carriers, whose number rests on a slight overlap of the bands, so these figures are only rough.", "The remaining notes are on the crystal's structure and ground state.", "In its magnetic order, a distortion strains the crystal by up to 1.2% and shifts atoms by up to 0.04 Å, which is averaged out in the structure that is given."]}, "run_times": {"this_property": ["r²SCAN single point with band energies, 6 runs (20 atoms, 224 k-points, spin-polarised): from 46 s (bands at 106 k-points) to 1.8 min (bands at 320 k-points) on 16 vCPUs (AMD EPYC), summing to 9.3 min.", "BoltzTraP2, band interpolation and Boltzmann transport, 3 runs (20 atoms, 10 bands): from 3 s (106 irreducible k-points) to 8 s (793 irreducible k-points) on 4 vCPUs (Intel Xeon), summing to 17 s.", "Together these used 2.5 vCPU-hours."]}}